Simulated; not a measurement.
{"formula": "Ba2AlS4", "space_group": "P-1", "property": "surface energy and band edges", "of": {"face": "(0 0 1)", "termination": "Ba, with S at 0.71 Å beneath it as cut"}, "method": {"name": "r²SCAN+rVV10 on a slab, with HSE06 for the band edges that are marked so", "program": "dft", "known_error": "In our tests on ten faces, ionisation energies were on average 0.4 eV off in HSE06 and 0.8 in r²SCAN, and up to 1.1 and 1.7 too low (MgO), and seven faces' affinities 0.3 and 0.4 eV off on average, and up to 0.9 and 1.2; the surface energy is untested."}, "notes": ["The band edges are the crystal's own, and leave out the face's states in the gap.", "The cut breaks 19.6 Ba–S (3.11 to 3.52 Å) bonds per nm², for the two new faces together.", "The slab is bare and stoichiometric. A learned potential (PET-OMat) chose its cut and starting positions, from which r²SCAN+rVV10 relaxed it, with its middle held. A reconstruction may have been missed.", "The remaining notes are on the crystal's structure and ground state.", "The gap in r²SCAN+rVV10 is typically 20 to 30% too narrow, by our tests."], "structure": {"cell": {"a": 6.19, "b": 9.874, "c": 12.732, "alpha": 104.14, "beta": 90.32, "gamma": 91.25}, "sites": [["Ba", "2i", 0.2361, 0.0753, 0.384], ["Ba", "2i", 0.2502, 0.4209, 0.1026], ["Ba", "2i", 0.255, 0.9017, 0.853], ["Ba", "2i", 0.2567, 0.6239, 0.4735], ["Al", "2i", 0.1779, 0.8023, 0.1182], ["Al", "2i", 0.3188, 0.2021, 0.6965], ["S", "2i", 0.076, 0.3456, 0.3127], ["S", "2i", 0.1849, 0.2313, 0.8648], ["S", "2i", 0.235, 0.3305, 0.584], ["S", "2i", 0.2455, 0.0231, 0.1155], ["S", "2i", 0.2555, 0.6486, 0.9647], ["S", "2i", 0.2677, 0.9717, 0.6117], ["S", "2i", 0.3182, 0.7469, 0.2682], ["S", "2i", 0.4159, 0.3446, 0.3136]], "relaxed_in": "r²SCAN+rVV10", "starting_structure": "a guess, made by putting other elements into another crystal's structure, and relaxing or resizing it with learned potentials", "slab": {"atoms": 56, "thickness_A": 24.7, "surface_cell": {"a": 6.19, "b": 9.87, "gamma": 91.3}}}, "values": {"surface_energy_J_per_m2": 0.66, "ionisation_energy_eV": 3.87, "electron_affinity_eV": 1.78, "ionisation_energy_hse06_eV": 4.24, "electron_affinity_hse06_eV": 1.35, "gap_at_face_eV": 1.84, "filled_surface_states_above_valence_top_eV": 0.26, "tensile_surface_stress_averaged_over_directions_N_per_m": 0.2, "outer_atoms_move_out_from_slab_middle_A": {"Ba": -0.26}}, "ground_state": {"method": "r²SCAN+rVV10", "program": "dft", "energy_above_hull_meV_per_atom": 0, "magnetic_order": "none"}, "run_times": {"this_property": ["The learned potential PET-OMat, first guess at the structure, which DFT may not use (28 atoms): 9 s on 4 vCPUs (AMD EPYC).", "The learned potential PET-OMat, screening and relaxations of candidate slabs, 3 runs (at most 128 atoms): from 59 s (1 face) to 9.5 min (14 faces) on 16 vCPUs, summing to 13 min.", "r²SCAN+rVV10 relaxation in a fixed cell, 8 runs (cell with vacuum): from 14 s (28 atoms, 6 k-points, 5 steps) to 81 s (84 atoms, 4 k-points, 7 steps) on 16 vCPUs (AMD EPYC), summing to 5.4 min.", "r²SCAN+rVV10 single point, 15 runs: from 8 s (28 atoms, 4 k-points, cell with vacuum) to 42 s (84 atoms, 6 k-points, cell with vacuum) on 16 vCPUs, summing to 5.4 min.", "r²SCAN+rVV10 single point with band energies, 6 runs: from 7 s (28 atoms, 18 k-points, bands at 1 k-point) to 95 s (84 atoms, 8 k-points, bands at 17 k-points, cell with vacuum) on 16 vCPUs (AMD EPYC), summing to 5.4 min.", "HSE06 single point with band energies (28 atoms, 12 k-points, bands at 1 k-point): 22 s on 32 vCPUs (AMD EPYC).", "HSE06 single point, 4 runs (cell with vacuum): from 26 s (28 atoms, 4 k-points) to 67 s (56 atoms, 2 k-points) on 16 vCPUs (AMD EPYC), summing to 3.5 min.", "Together these used 9.0 vCPU-hours.", "These runs were for 4 cuts of its faces together."]}}